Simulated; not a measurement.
{"title": "The residual resistivity of Al (fcc) with Pt on sites of Al, 2.9 for each 100 of all its sites", "composition, at.%": {"Al": 97.1, "Pt": 2.9}, "the perfect crystal": "Al (fcc), Fm-3m (225)", "series": ["The residual resistivity of Al (fcc) with Pt on sites of Al", "The residual resistivity of Al (fcc) with defects, about 3 for each 100 of all the crystal's sites", "The residual resistivity of metals with Pt on sites of the host, about 3 for each 100 of all the crystal's sites"], "method": "The Kubo–Greenwood formula, summed by our own script on the levels and velocities of plane-wave PAW DFT in VASP 6.6.1, in r²SCAN, PBEsol and LDA, all on structures that PBEsol relaxed at 400 eV on 2×2×2 k-points. Each method has one self-consistent run on each cell, on 8 other inequivalent k-points, at 400 eV, with a Gaussian smearing of 0.1 eV and the PBE PAW datasets Al and Pt. The runs have no spin, and no moments were tried. A periodic cell conducts perfectly by itself, so each one's conductivity, as a mean over directions, was summed with an added scattering rate η of 0.1 to 0.5 eV (a Lorentzian's half width), and fitted to 1/(ρ + aη) + cη. The result is the cells' mean ρ, and the extrapolation is our own. The atoms are at rest, so it leaves out phonons, as well as grain boundaries, surfaces, spin–orbit coupling and localisation beyond the cell.", "structures found by": "Three supercells of different shapes each had 208 Al sites. In each, 6 random Al atoms were replaced by Pt. Each cell was shaken and relaxed on the learned potential PET-MAD, and PBEsol then relaxed its atoms and its cell. The disorder is frozen in, and wasn't annealed. We didn't calculate whether the crystal would hold so much, or would hold it in this form, so a real film may instead have other defects, clusters or a second phase.", "our tests": "We compared about 680 of our results with about 3 defects for each 100 sites, in PBEsol, with the dilute limit by another method and program, which they needn't match exactly. In hosts with ample carriers, about 530 defects with no spin gave a median of 0.99 times that limit, with four fifths between 0.78 and 1.22 times, and all between 0.3 and 2.5. Another 70 weak scatterers, whose limit is under 5 µΩ·cm, gave 0.8 to 2.3 times, and 34 that were run with spin 0.2 to 1.9. In semimetals and other hosts with few carriers, 46 gave 0.1 to 3.3 times. That leaves out the cases that we call unresolved and ten whose guests lay in another place, and no larger amount was compared. The functionals share these errors, so their spread is no bound on them.", "lab check": "This method narrowly passed its lab check on crystals. r²SCAN (or PBEsol, for three with moments) was off by a factor of 1.32 on average, where our limit for passing is 1.35, against the measured residual resistivities of 21 crystals with 2 to 26% of vacancies or solutes. It gave 0.6 to 1.3 times the measured value, but 3.5 times for one nitride whose perfect crystal is unstable. It put in the right order all ten pairs that differ only in amount, and whose measured values differ by over 20%. None had interstitials or exchanged atoms, and none was of NiAl, TiN, Ru, Mo, Rh or Ir.", "results": {"r²SCAN": {"the residual resistivity, in µΩ·cm": 7.3, "the same from each cell alone, µΩ·cm": [7.8, 7.1, 6.9], "the same from η of 0.2 to 0.6 eV, µΩ·cm": 8.0, "the same for the perfect crystal, which should give zero, µΩ·cm": 0.0, "states at the Fermi level, per eV and atom": 0.36, "the perfect crystal's states there": 0.41}, "PBEsol": {"the residual resistivity, in µΩ·cm": 6.9, "the same from each cell alone, µΩ·cm": [7.6, 6.6, 6.5], "the same from η of 0.2 to 0.6 eV, µΩ·cm": 7.5, "the same for the perfect crystal, which should give zero, µΩ·cm": 0.1, "states at the Fermi level, per eV and atom": 0.4, "the perfect crystal's states there": 0.43}, "LDA": {"the residual resistivity, in µΩ·cm": 6.6, "the same from each cell alone, µΩ·cm": [7.4, 6.4, 6.2], "the same from η of 0.2 to 0.6 eV, µΩ·cm": 7.3, "the same for the perfect crystal, which should give zero, µΩ·cm": 0.1, "states at the Fermi level, per eV and atom": 0.41, "the perfect crystal's states there": 0.42}}, "the methods' range, as % of their mean": 10, "the resistivity over the number of defects for each 100 of all the sites, µΩ·cm": {"r²SCAN": 2.5, "PBEsol": 2.4, "LDA": 2.3}, "each element's rough share of the states at the Fermi level within the atoms' spheres, in r²SCAN, %": {"Al": 88, "Pt": 12}, "the relaxed cells, in PBEsol": {"density, g/cm³": 3.3, "the perfect crystal's density, g/cm³": 2.76, "swelling over the perfect crystal with as many sites, % by volume (unsure by 0.5 points or more)": -1.1, "the largest principal strain of any cell against the perfect crystal, at equal volumes, % (unsure by up to 2 points)": 0.9, "rms move of the atoms from their sites, Å": 0.05, "shortest and typical distance from an atom of the first element to the nearest of the second, Å": {"Pt–Pt": [3.11, 4.34], "Pt–Al": [2.63, 2.72], "Al–Al": [2.68, 2.81]}}, "the first cell": {"vectors, Å": [[3.998, -10.012, 10.063], [3.976, -7.976, -12.034], [13.972, 6.004, 0.005]], "atoms, Å": [["Al", 17.95, -4.0, -10.04], ["Al", 17.95, -5.97, -8.06], ["Al", 17.95, -7.97, -6.02], ["Al", 15.97, -11.98, -3.99], ["Al", 17.96, -10.0, -3.98], ["Al", 19.95, -8.0, -3.99], ["Al", 15.99, -14.01, -1.99], ["Al", 17.97, -12.03, -1.96], ["Al", 19.97, -10.0, -1.97], ["Al", 11.91, -6.0, -10.02], ["Al", 13.98, -4.03, -10.04], ["Al", 15.97, -1.98, -10.03], ["Al", 9.94, -9.97, -8.04], ["Al", 11.95, -7.98, -8.04], ["Al", 13.99, -5.98, -8.04], ["Al", 15.97, -4.01, -8.05], ["Al", 9.95, -11.97, -6.02], ["Al", 11.97, -9.98, -6.01], ["Al", 13.96, -7.97, -6.03], ["Al", 15.96, -5.98, -5.99], ["Al", 17.94, -3.99, -6.02], ["Al", 9.98, -13.99, -3.97], ["Al", 11.97, -11.98, -4.0], ["Al", 13.96, -9.99, -4.0], ["Al", 15.96, -7.99, -4.0], ["Al", 17.96, -5.99, -4.0], ["Al", 9.99, -16.0, -1.98], ["Al", 11.99, -13.94, -1.99], ["Al", 13.99, -11.99, -1.99], ["Al", 15.97, -10.0, -1.98], ["Al", 17.96, -8.0, -1.98], ["Al", 15.97, -12.0, 0.04], ["Al", 17.96, -10.0, 0.04], ["Al", 19.96, -8.0, 0.04], ["Al", 6.12, -8.04, -10.09], ["Al", 7.98, -5.96, -10.05], ["Al", 9.97, -3.99, -10.05], ["Al", 5.99, -9.99, -8.05], ["Al", 7.98, -8.02, -8.02], ["Al", 9.94, -6.01, -8.05], ["Al", 11.98, -3.99, -8.03], ["Al", 13.99, -2.0, -8.01], ["Al", 15.96, 0.01, -8.03], ["Al", 5.99, -11.98, -6.03], ["Al", 7.97, -9.98, -5.98], ["Al", 9.96, -7.99, -6.03], ["Al", 11.96, -5.98, -6.02], ["Al", 13.98, -3.97, -6.02], ["Al", 15.97, -1.95, -5.99], ["Al", 7.97, -11.99, -4.0], ["Al", 9.97, -9.99, -3.99], ["Al", 11.97, -7.98, -4.0], ["Al", 13.96, -5.97, -4.0], ["Al", 15.96, -3.99, -4.0], ["Al", 7.97, -13.99, -1.98], ["Al", 9.97, -11.98, -1.98], ["Al", 11.97, -9.98, -1.97], ["Al", 13.96, -7.99, -1.98], ["Al", 15.96, -5.99, -1.99], ["Al", 17.94, -3.98, -2.0], ["Al", 8.03, -16.03, 0.02], ["Al", 9.99, -13.99, 0.02], ["Al", 11.98, -11.98, 0.04], ["Al", 13.97, -9.99, 0.04], ["Al", 15.97, -7.99, 0.04], ["Al", 17.96, -6.0, 0.03], ["Al", 13.97, -11.99, 2.06], ["Al", 15.97, -10.0, 2.05], ["Al", 17.96, -8.02, 2.06], ["Al", 4.01, -8.01, -8.04], ["Al", 6.01, -6.02, -8.05], ["Al", 7.98, -3.97, -8.01], ["Al", 5.98, -7.99, -6.02], ["Al", 7.97, -5.97, -6.0], ["Al", 9.98, -3.97, -6.01], ["Al", 11.98, -1.97, -5.99], ["Al", 14.0, 0.02, -5.97], ["Al", 5.98, -9.98, -4.0], ["Al", 7.98, -7.98, -4.0], ["Al", 9.98, -5.97, -4.01], ["Al", 11.96, -3.96, -3.99], ["Al", 13.99, -1.94, -4.0], ["Al", 5.98, -11.99, -1.98], ["Al", 7.97, -9.99, -1.98], ["Al", 9.98, -7.98, -1.99], ["Al", 11.96, -5.97, -1.98], ["Al", 13.97, -3.96, -2.0], ["Al", 15.95, -1.96, -2.02], ["Al", 7.98, -12.0, 0.03], ["Al", 9.98, -9.98, 0.03], ["Al", 11.97, -7.98, 0.03], ["Al", 13.96, -5.98, 0.03], ["Al", 15.95, -3.98, 0.02], ["Al", 7.98, -14.03, 2.04], ["Al", 9.97, -12.0, 2.04], ["Al", 11.97, -9.99, 2.05], ["Al", 13.97, -7.99, 2.05], ["Al", 15.97, -5.99, 2.04], ["Al", 17.96, -3.99, 2.04], ["Al", 13.95, -9.99, 4.09], ["Al", 15.98, -8.01, 4.07], ["Al", 17.96, -6.02, 4.06], ["Al", 3.97, -6.01, -6.0], ["Al", 5.95, -3.99, -6.0], ["Al", 7.97, -1.98, -6.01], ["Al", 3.95, -7.97, -4.01], ["Al", 5.99, -5.97, -3.99], ["Al", 7.95, -3.97, -3.99], ["Al", 9.94, -1.96, -3.97], ["Al", 11.93, 0.02, -3.98], ["Al", 14.02, 1.99, -3.98], ["Al", 5.97, -7.99, -2.0], ["Al", 7.97, -5.98, -1.99], ["Al", 9.95, -3.97, -1.99], ["Al", 11.97, -1.96, -1.99], ["Al", 13.99, 0.02, -2.0], ["Al", 5.98, -9.99, 0.03], ["Al", 7.98, -7.99, 0.02], ["Al", 9.96, -5.97, 0.03], ["Al", 11.97, -3.97, 0.02], ["Al", 13.96, -1.96, 0.02], ["Al", 15.96, 0.04, 0.04], ["Al", 5.98, -12.01, 2.04], ["Al", 7.98, -10.0, 2.04], ["Al", 9.97, -7.98, 2.04], ["Al", 11.97, -5.98, 2.04], ["Al", 13.97, -3.99, 2.04], ["Al", 15.96, -2.0, 2.03], ["Al", 7.97, -12.02, 4.03], ["Al", 9.98, -10.0, 4.08], ["Al", 11.96, -8.0, 4.04], ["Al", 13.96, -6.0, 4.07], ["Al", 15.97, -4.0, 4.06], ["Al", 13.93, -8.0, 6.1], ["Al", 15.97, -6.02, 6.08], ["Al", 18.0, -4.03, 6.09], ["Al", 15.96, 2.0, -5.97], ["Al", 3.96, -4.04, -4.01], ["Al", 5.95, -1.99, -3.97], ["Al", 7.94, 0.03, -3.94], ["Al", 3.95, -6.04, -2.04], ["Al", 5.92, -3.98, -1.99], ["Al", 7.94, -1.99, -1.96], ["Al", 9.94, 0.05, -1.97], ["Al", 12.01, 1.99, -2.01], ["Al", 13.99, 3.98, -1.97], ["Al", 3.98, -7.99, 0.0], ["Al", 5.96, -5.97, 0.01], ["Al", 7.9, -3.94, 0.01], ["Al", 9.96, -1.95, 0.01], ["Al", 11.97, 0.07, 0.04], ["Al", 14.01, 2.03, 0.04], ["Al", 5.99, -8.01, 2.03], ["Al", 7.97, -5.99, 2.03], ["Al", 9.96, -3.99, 2.03], ["Al", 11.97, -2.0, 2.02], ["Al", 13.94, 0.04, 2.02], ["Al", 5.99, -10.01, 4.05], ["Al", 7.99, -8.0, 4.04], ["Al", 9.99, -6.0, 4.07], ["Al", 11.98, -3.99, 4.04], ["Al", 13.97, -2.0, 4.04], ["Al", 15.96, 0.02, 4.01], ["Al", 6.01, -11.99, 6.08], ["Al", 8.0, -10.03, 6.05], ["Al", 9.98, -8.03, 6.12], ["Al", 11.97, -6.04, 6.09], ["Al", 13.97, -4.03, 6.06], ["Al", 15.97, -2.01, 6.04], ["Al", 13.96, -6.06, 8.08], ["Al", 15.99, -4.03, 8.08], ["Al", 2.01, -4.01, -1.99], ["Al", 5.89, -0.02, -1.97], ["Al", 3.98, -4.03, -0.02], ["Al", 5.73, -1.91, -0.03], ["Al", 7.96, 0.03, -0.02], ["Al", 9.98, 2.0, 0.01], ["Al", 11.98, 3.94, 0.04], ["Al", 3.98, -6.04, 2.02], ["Al", 5.94, -3.95, 1.99], ["Al", 7.95, -1.97, 1.98], ["Al", 9.99, 0.06, 2.0], ["Al", 4.0, -8.01, 4.05], ["Al", 5.98, -5.98, 4.02], ["Al", 7.96, -3.98, 4.01], ["Al", 9.98, -1.98, 4.0], ["Al", 11.98, 0.03, 3.99], ["Al", 6.02, -8.04, 6.07], ["Al", 8.0, -6.0, 6.03], ["Al", 9.99, -4.02, 6.04], ["Al", 11.98, -2.01, 6.03], ["Al", 6.12, -10.08, 8.12], ["Al", 7.97, -7.98, 8.06], ["Al", 10.01, -6.04, 8.06], ["Al", 2.22, -1.95, 0.0], ["Al", 6.02, 2.02, -0.03], ["Al", 2.05, -3.96, 1.98], ["Al", 5.89, -0.04, 1.94], ["Al", 3.99, -4.0, 4.01], ["Al", 4.0, -6.04, 6.06], ["Al", 4.04, -8.05, 8.07], ["Al", 0.06, -0.07, 0.02], ["Pt", 15.97, 0.06, -3.99], ["Pt", 11.92, -8.05, 8.07], ["Pt", 3.94, -2.18, -2.13], ["Pt", 11.97, 2.0, 2.06], ["Pt", 4.06, 0.27, -0.02], ["Pt", 4.0, -2.1, 2.1]]}, "run_times": ["relaxations with the learned potential PET-MAD, and not DFT, 4 runs (208 atoms): 49 to 54 s each on 4 vCPUs (AMD EPYC).", "PBEsol relaxation, in VASP, 4 runs (208 atoms): 243 to 1,029 s each on 32 vCPUs (AMD EPYC).", "r²SCAN single point with optical matrix elements, in VASP, 6 runs (208 atoms): 614 to 1,771 s each on 32 vCPUs (AMD EPYC).", "PBEsol single point with optical matrix elements, in VASP, 6 runs (208 atoms): 307 to 1,068 s each on 32 vCPUs (AMD EPYC, Intel Xeon).", "LDA single point with optical matrix elements, in VASP, 6 runs (208 atoms): 200 to 951 s each on 32 vCPUs (AMD EPYC)."]}